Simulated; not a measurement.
{"formula": "BaTe2O6", "space_group": "Cmcm", "property": "point defect", "of": {"defect": "Ba vacancy"}, "method": {"name": "r²SCAN supercell at one k-point, searched from several starting structures in PBEsol, corrected for its size, and set against HSE06's band edges", "program": "VASP 6.6.1, with our DFT code for the band edges and the permittivity, and pydefect 0.10.1 for the correction", "known_error": "This sort of defect wasn't checked systematically, but donors' levels deeper than 0.1 eV were 0.4 eV from measured ones on average, and anion vacancies' 0.6 eV; formation energies were 0.5 eV off for Schottky and Frenkel pairs, nearly all in halides, and a like calculation of neutral oxygen vacancies was 0.8 eV off."}, "notes": ["Charges from +2 to −2 were calculated, in a supercell of 72 atoms whose images lie 10.2 Å apart. There, at one mean-value k-point, away from Γ, VASP relaxed 15 defect structures with PBEsol, and then, with r²SCAN, the best at each charge that the defect held. A relaxation stops, often at its first step in the second functional, once it is predicted to gain under 4 meV more in the first or 8 meV in the second, and that gain is counted. One that runs out of steps may have up to 50 meV left. The size correction (after Kumagai and Oba) uses a static permittivity of 10 to 38 by axis.", "Two or more of the vacancy's holes can bond the anions around it in many ways, and the search began from few of those. In our tests on cations' vacancies a wider one lowered some states by over 1 eV, and changed the stable charges of 25 of 38, mostly by adding a positive one low in the gap. So at the charges that hold that many holes the energy may be too high, and a stable charge or a level may be missing or wrong.", "The remaining notes are on the crystal's structure and ground state.", "The gap in r²SCAN is typically 20 to 30% too narrow, by our tests."], "caution": "Some of these results are doubtful; see the notes after them.", "structure": {"cell": {"a": 5.598, "b": 12.87, "c": 7.363}, "sites": [["Ba", "4c", 0, 0.2796, 0.25], ["Te", "4a", 0, 0, 0], ["Te", "4c", 0, 0.5852, 0.25], ["O", "4c", 0, 0.7272, 0.25], ["O", "4c", 0, 0.953, 0.25], ["O", "16h", 0.2362, 0.1051, 0.0449]], "relaxed_in": "r²SCAN", "starting_structure": "a calculated one from the Materials Project"}, "values": {"host_band_gap_eV": 3.33, "stable_charges": [2, 1, 0, -1, -2], "further_charges_may_be_stable": true, "transition_levels": [{"charges": "+2/+1", "above_valence_band_eV": 0.68, "below_conduction_band_eV": 2.66}, {"charges": "+1/0", "above_valence_band_eV": 0.69, "below_conduction_band_eV": 2.64}, {"charges": "0/-1", "above_valence_band_eV": 0.96, "below_conduction_band_eV": 2.37}, {"charges": "-1/-2", "above_valence_band_eV": 1.03, "below_conduction_band_eV": 2.3}], "formation_energy_with_fermi_level_at_valence_band_top_eV": {"+2": 2.15, "+1": 2.82, "0": 3.52, "-1": 4.48, "-2": 5.51}, "formation_energy_with_fermi_level_in_mid_gap_eV": 2.18, "growth_for_these_energies": {"favours_the_defect": "most", "chemical_potentials_from_elements_at_0_K_eV": {"Ba": -6.57}, "in_equilibrium_with": ["O₂ gas at 1000 K and 1 bar", "solid BaTe₄O₉ from the Materials Project"]}, "opposite_growth": {"chemical_potentials_from_elements_at_0_K_eV": {"Ba": -5.99}, "in_equilibrium_with": ["solid BaTeO₄ from the Materials Project", "solid Ba₃Te₄O₁₁ from the Materials Project"], "adds_to_formation_energy_eV": 0.58}, "unpaired_electrons": {"+2": 0, "+1": 1, "0": 0, "-1": 1, "-2": 0}}, "ground_state": {"method": "r²SCAN", "program": "our DFT code", "energy_above_hull_meV_per_atom": 0, "magnetic_order": "none"}, "notes_on_the_results": {"notes": ["Aligned by the mean electrostatic potential, HSE06's valence-band top lies 0.57 eV below r²SCAN's, and its conduction-band bottom 0.30 eV above r²SCAN's, whose gap is 2.46 eV with the supercell's settings. These values leave out spin–orbit coupling, which hardly changes the ground state's gap. Unless it is said below, a deep level stays put while those edges move, so its depth changes by that edge's shift.", "At a charge of 0, its 10 nearest O (at first 2.88 to 3.02 Å away) move by up to 0.2 Å outwards and 0.1 Å inwards. At a charge of −1, with one unpaired electron and 88% of the atoms' spin on one Te and four O, its 10 nearest O (at first 2.88 to 3.02 Å away) move about 0.1 Å outwards. At a charge of +1, with one unpaired electron and 86% of the atoms' spin on one Te and four O, its 10 nearest O (at first 2.88 to 3.02 Å away) move by up to 0.2 Å outwards. At a charge of +2, its 10 nearest O (at first 2.88 to 3.02 Å away) move about 0.1 Å outwards. At a charge of −2, its 10 nearest O (at first 2.88 to 3.02 Å away) move about 0.1 Å outwards.", "The following capture's numbers are only for information, and aren't settled, since its level may in truth be shallow. At a charge of −1 the defect can capture an electron from the conduction-band bottom, which frees 2.30 eV. The atoms then move, by 3.7 amu^½ Å in mass-weighted distance, and give 1.06 eV to phonons, so the emission peaks at 1.24 eV. Of that relaxation, 0.32 eV is the correction for the cell's size, mostly for the ions' polarisation beyond it. The motion and its forces are only those within the cell. By the forces that set off that motion, the phonons' mean energy is 61 meV, and so the Huang–Rhys factor is 17. That makes the band 0.60 eV wide at half its height in the cold, and 0.66 eV at 300 K. The two states' parabolas cross 0.36 eV up, which is the classical barrier to capture without light. Any error in HSE06's gap passes into these energies.", "O₂ is taken as no richer than at 1000 K and 1 bar, and all else is at 0 K. With the Fermi level less than 0.58 eV below the conduction-band bottom its energy is below zero, so it would form until it had pushed the Fermi level back.", "The depth of the level (−1/−2) is nearly all the valence-band top's move to HSE06's and the size correction, so it may in truth be shallow. By this method, the last hole at a charge of +2 and +1 is bound hardly more deeply, if at all, than one that traps itself in the perfect crystal, which gains 0.72 eV with its self-interaction avoided. So it may belong or pass to the host, and those charges may not be stable. The charges +1 and −1 are stable by 0.03 eV at most, which is within this method's error, so they may not all be stable. HSE06 often makes so wide a gap too narrow, by a few tenths of an eV or, in the widest, by over 2 eV, so levels may lie further from one edge or both than is given, and one just inside the true gap may be missed. The edges' error also passes into the formation energies of charged states, and of those with a shallow or localised carrier."]}, "run_times": {"this_property": ["Our DFT code, r²SCAN single point (18 atoms, 45 k-points): 13 s on 4 vCPUs (AMD EPYC).", "Our DFT code, HSE06 single point with band energies (18 atoms, 45 k-points, bands at 2 k-points): 80 s on 16 vCPUs (AMD EPYC).", "Our DFT code, r²SCAN single point with band energies (18 atoms, 96 k-points, bands at 4 k-points): 17 s on 4 vCPUs (AMD EPYC).", "Our DFT code, r²SCAN DFPT Γ-point phonons, permittivity and Born charges with their ground state (18 atoms, 72 k-points, further k-points of its own for the field's response): 59 s on 16 vCPUs (AMD EPYC).", "pydefect, finite-size charge corrections, 18 runs: 2 to 3 s each on 4 vCPUs, summing to 40 s.", "Its runs, timed or not, include those on the perfect crystal, and any on an element, but not those behind its hull of competing phases."]}}